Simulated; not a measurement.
{"material": "amorphous Si₅₈Al₄₂ oxynitride with 41% N", "family": "silicate glasses and oxynitrides", "design": {"base": "Al", "second": "Si", "second_percent": 58, "third": null, "third_percent": 0, "fourth": null, "fourth_percent": 0, "nitrogen": 41}, "nominal_atomic_percent": {"Al": 16.9, "N": 24.5, "O": 35.26, "Si": 23.34}, "method": "One cell of this glass, which learned potentials quenched from the melt and DFT then relaxed. One cell's values scatter about the glass's. Springs kept the hot anions from pairing. So fast a quench leaves more disorder than a real glass has, and the composition may really crystallise or unmix. VASP then calculated the cells in r²SCAN+rVV10 at one k-point, without spin. A cell counts as relaxed if no force is over 0.15 eV/Å. A learned potential proposes how the ions follow a strain or a field, and directions in which it slides are pinned. That can leave one cell's modulus a fifth too high. The moduli are Voigt's averages, an upper bound. Neighbours are counted within 1.32 times the cation's usual distance to its three nearest anions, and their means are over the cations. The mean bond length averages each kind of bond's median. The formation energy is from the elements' crystals and molecules, whose runs had their own cutoff and k-meshes, with no correction. The electrons' responses are plain r²SCAN's. The spectrum is of independent electrons on a finer mesh, with the empty bands raised by HSE06's shift. Tauc's line is fitted where α is 30,000 to 200,000 per cm, and no gap is given where it ends well below the cells' lowest transitions. The index is at 633 nm, from ε∞ in a finite field, with that spectrum's dispersion.", "check_against_measurements": {"summary": "Against measurements on dense films and bulk glasses of oxides and oxynitrides, this method's mean error, and its root-mean-square error in a change, were: density 1% low and 5% (45 cases); Young's modulus 18% low and 21% (29 cases); index 1% high and 3% (34 cases); dielectric constant κ 3% low and 37% (76 cases); Tauc gap 13% low and 23% (31 cases, and 1 with no value). Over amorphous materials of all sorts, they were 1% high and 2% for 50 bond lengths, and 1% high and 13% for 53 coordination numbers. No formation energy or thermal conductivity was compared.", "properties": {"density": {"bar": "met", "least_change_taken_as_resolved": "12%"}, "Young's modulus": {"bar": "missed, with an error in a change of 21% (23% among films), against a bar of 11% and 64% for predicting no change", "least_change_taken_as_resolved": "26%"}, "refractive index": {"bar": "missed, with an error in a change of 4.1% among films, against a bar of 3.5% and 19% for predicting no change", "least_change_taken_as_resolved": "7%"}, "dielectric constant κ": {"bar": "missed, with an error in a change of 37% (45% among films), against a bar of 15% and 90% for predicting no change", "least_change_taken_as_resolved": "57%"}, "Tauc gap": {"bar": "missed, with an error in a change of 23%, against a bar of 9% and 39% for predicting no change", "least_change_taken_as_resolved": "26%"}, "mean bond length": {"bar": "missed, with an error in a change of 2.7% among films, against a bar of 2% and 22% for predicting no change", "least_change_taken_as_resolved": "4%"}, "mean coordination number": {"bar": "missed, with an error in a change of 13% (15% among films), against a bar of 10% and 69% for predicting no change", "least_change_taken_as_resolved": "17%"}}}, "atoms_in_the_cell": {"Al": 17, "N": 25, "O": 36, "Si": 24}, "density_g_per_cm3": 2.814, "youngs_modulus_gpa": 151.054, "mean_coordination": 4.122, "mean_bond_length_angstrom": 1.755, "formation_energy_ev_per_atom": -2.175, "static_dielectric_constant": 6.811, "refractive_index": 1.768, "tauc_gap_ev": 5.137, "bulk_modulus_gpa": 102.529, "shear_modulus_gpa": 60.207, "electronic_dielectric_constant": 3.06, "hse06_gap_between_levels_at_gamma_ev": 4.279, "failures": [], "structure_from_the_learned_potential": {"cubic_cell_side_angstrom": 10.688, "positions_angstrom": {"Al": [[10.219, 3.129, 1.226], [6.807, 9.055, 0.234], [4.656, 3.728, 10.359], [8.375, 0.629, 7.577], [4.973, 8.175, 2.099], [8.087, 9.756, 3.502], [7.908, 3.399, 9.442], [4.996, 9.977, 4.759], [7.713, 5.771, 7.175], [9.555, 7.938, 0.184], [2.316, 0.442, 5.603], [0.08, 4.144, 4.127], [8.003, 8.198, 8.128], [3.67, 9.549, 7.769], [4.389, 6.78, 4.42], [5.181, 6.822, 9.432], [1.181, 7.568, 8.809]], "N": [[2.322, 8.177, 10.186], [2.438, 9.408, 6.341], [0.757, 1.317, 5.179], [8.847, 7.172, 6.816], [10.154, 9.729, 0.275], [3.316, 2.647, 9.523], [9.579, 10.663, 2.952], [9.765, 3.503, 5.486], [1.48, 6.737, 7.238], [6.542, 7.002, 8.096], [5.201, 8.101, 0.094], [1.478, 4.143, 5.412], [0.349, 7.913, 4.922], [0.853, 2.826, 7.822], [8.982, 7.212, 3.789], [3.124, 1.64, 6.888], [1.287, 0.159, 2.549], [7.882, 1.698, 6.137], [0.419, 8.118, 1.991], [8.199, 4.111, 7.815], [1.193, 0.924, 9.905], [0.414, 5.54, 3.038], [7.126, 8.637, 2.14], [3.649, 10.363, 9.496], [3.636, 9.378, 1.656]], "O": [[5.274, 3.309, 6.425], [0.274, 9.04, 8.484], [2.828, 4.308, 2.771], [6.423, 2.691, 4.112], [5.49, 1.129, 8.147], [10.0, 0.68, 8.439], [6.985, 5.778, 2.347], [4.888, 8.441, 3.923], [4.645, 5.263, 9.653], [3.499, 0.19, 3.988], [3.272, 1.204, 1.134], [0.194, 6.93, 10.241], [6.646, 0.026, 3.96], [8.797, 3.915, 1.802], [5.328, 0.9, 5.636], [8.103, 8.254, 9.945], [4.997, 4.027, 1.388], [9.765, 2.768, 10.16], [6.147, 2.739, 10.107], [2.241, 6.195, 1.186], [0.99, 3.943, 0.874], [7.637, 4.885, 10.369], [7.831, 1.618, 8.948], [4.163, 7.802, 8.132], [10.676, 2.596, 2.946], [4.401, 6.486, 2.612], [2.78, 6.621, 5.225], [7.308, 4.627, 5.558], [8.836, 6.638, 1.23], [4.897, 4.779, 4.156], [5.406, 6.632, 5.813], [8.521, 9.335, 5.161], [7.68, 9.82, 7.796], [2.983, 4.474, 7.486], [5.163, 9.238, 6.482], [6.457, 0.028, 10.552]], "Si": [[3.708, 9.067, 10.644], [2.606, 2.948, 7.988], [8.351, 3.383, 6.312], [6.356, 1.228, 9.521], [5.919, 3.917, 5.06], [0.153, 10.263, 9.515], [9.294, 7.931, 5.388], [2.976, 0.083, 2.343], [7.876, 7.154, 2.536], [0.027, 9.873, 1.891], [7.986, 5.125, 1.192], [0.17, 1.04, 3.57], [0.123, 2.015, 9.108], [2.12, 5.357, 6.4], [0.548, 2.844, 6.091], [1.398, 7.442, 0.674], [1.719, 7.891, 5.962], [1.586, 4.947, 1.957], [6.786, 1.337, 4.931], [2.907, 1.11, 10.193], [4.782, 1.816, 6.881], [0.007, 7.14, 3.402], [4.339, 4.825, 2.552], [5.404, 7.677, 7.013]]}}, "structure_relaxed_by_dft": {"cubic_cell_side_angstrom": 10.67, "positions_angstrom": {"Al": [[10.184, 3.12, 1.224], [6.805, 9.042, 0.246], [4.647, 3.71, 10.363], [8.351, 0.622, 7.558], [4.951, 8.144, 2.088], [8.065, 9.771, 3.483], [7.896, 3.398, 9.424], [4.988, 9.956, 4.751], [7.715, 5.759, 7.161], [9.537, 7.916, 0.188], [2.319, 0.45, 5.594], [0.088, 4.14, 4.113], [8.008, 8.179, 8.123], [3.676, 9.523, 7.76], [4.389, 6.764, 4.41], [5.179, 6.802, 9.426], [1.162, 7.556, 8.79]], "N": [[2.311, 8.171, 10.161], [2.446, 9.404, 6.339], [0.765, 1.321, 5.166], [8.843, 7.163, 6.807], [10.128, 9.714, 0.27], [3.305, 2.65, 9.516], [9.56, 10.665, 2.933], [9.756, 3.501, 5.469], [1.471, 6.738, 7.218], [6.544, 6.971, 8.095], [5.2, 8.087, 0.108], [1.488, 4.148, 5.396], [0.354, 7.909, 4.904], [0.845, 2.85, 7.814], [8.972, 7.149, 3.798], [3.109, 1.662, 6.876], [1.289, 0.158, 2.542], [7.87, 1.695, 6.117], [0.413, 8.103, 1.98], [8.203, 4.102, 7.8], [1.19, 0.918, 9.877], [0.423, 5.524, 3.015], [7.148, 8.632, 2.139], [3.658, 10.348, 9.478], [3.611, 9.35, 1.657]], "O": [[5.275, 3.314, 6.427], [0.238, 9.019, 8.462], [2.819, 4.264, 2.744], [6.394, 2.7, 4.099], [5.483, 1.134, 8.135], [9.982, 0.693, 8.403], [6.95, 5.779, 2.341], [4.889, 8.423, 3.905], [4.624, 5.256, 9.688], [3.499, 0.194, 3.98], [3.282, 1.199, 1.132], [0.188, 6.911, 10.217], [6.615, 0.034, 3.944], [8.756, 3.898, 1.803], [5.311, 0.901, 5.631], [8.083, 8.226, 9.94], [5.012, 3.978, 1.414], [9.731, 2.754, 10.154], [6.136, 2.734, 10.096], [2.243, 6.181, 1.174], [0.976, 3.926, 0.847], [7.596, 4.882, 10.347], [7.819, 1.618, 8.927], [4.174, 7.782, 8.134], [10.656, 2.599, 2.933], [4.381, 6.462, 2.6], [2.781, 6.622, 5.215], [7.304, 4.633, 5.545], [8.825, 6.61, 1.234], [4.869, 4.776, 4.16], [5.417, 6.623, 5.795], [8.497, 9.314, 5.131], [7.65, 9.797, 7.799], [2.988, 4.485, 7.472], [5.161, 9.214, 6.469], [6.451, 0.029, 10.551]], "Si": [[3.702, 9.051, 10.625], [2.598, 2.963, 7.984], [8.348, 3.377, 6.298], [6.349, 1.223, 9.509], [5.909, 3.929, 5.06], [0.133, 10.251, 9.49], [9.282, 7.913, 5.373], [2.974, 0.081, 2.34], [7.869, 7.144, 2.546], [0.025, 9.862, 1.883], [7.954, 5.115, 1.188], [0.174, 1.044, 3.562], [0.123, 2.024, 9.094], [2.117, 5.363, 6.385], [0.562, 2.845, 6.077], [1.397, 7.428, 0.666], [1.718, 7.895, 5.95], [1.585, 4.925, 1.929], [6.761, 1.343, 4.918], [2.906, 1.103, 10.172], [4.766, 1.822, 6.876], [0.013, 7.12, 3.391], [4.329, 4.8, 2.552], [5.416, 7.654, 7.012]]}}, "run_times": ["melt and quench on the learned potential PET-MAD-S 1.6 (with VASP's single points, to correct its pressure), 6 runs (99 to 102 atoms): 6,452 to 9,748 s each on 4 vCPUs (AMD EPYC).", "r²SCAN+rVV10 relaxation in VASP, 6 runs (99 to 102 atoms): 203 to 443 s each on 16 vCPUs (AMD EPYC, Intel Xeon).", "r²SCAN response to a field in VASP, 4 runs (102 atoms): 734 to 1,423 s each on 16 vCPUs (AMD EPYC).", "r²SCAN+rVV10 force constants in VASP, 4 runs (102 atoms): 336 to 606 s each on 16 vCPUs (AMD EPYC, Intel Xeon).", "r²SCAN+rVV10 elastic constants in VASP, 6 runs (99 to 102 atoms): 477 to 2,175 s each on 16 vCPUs (AMD EPYC, Intel Xeon).", "HSE06 levels in VASP, 4 runs (102 atoms): 118 to 189 s each on 16 vCPUs (AMD EPYC).", "r²SCAN optical spectrum in VASP, 4 runs (102 atoms): 451 to 696 s each on 16 vCPUs (AMD EPYC)."]}